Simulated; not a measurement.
{"formula": "CeSiBO5", "space_group": "P3_1", "property": "spontaneous polarisation and its reversal", "method": {"name": "r²SCAN+U (U = 1 eV on Ce), by the Berry phase along a path from a relaxed non-polar structure, at 0 K", "program": "The DFT code, with our own scripts for that structure, the path, the branch and the barrier", "known_error": "In our tests on 22 ferroelectric phases, the polarisation at 0 K was typically 28% from the one measured at finite temperature and usually too high, by half or more in all five with barriers under 5 meV per atom. At worst it was 6.6 times the measured one in SrBi₂Ta₂O₉ and 3.5 times in Sn₂P₂S₆, or 1.9 and 2.3 times other published values, which we took up only after seeing those misses. No measurement tests the barrier or the field."}, "notes": ["The polarisation is the change from the reference, a non-polar structure halfway to the reversed crystal, on the one branch that the Berry phase follows over 6 points of a path from there to the crystal, which are interpolated and not relaxed. It is the charge that this route carries, and one that moves other atoms, or turns whole molecules, can give another size or the opposite sign.", "The reference is the top of the path. Another route could be easier.", "References were sought only in the crystal's primitive cell. An antipolar order that needs a larger cell wasn't tried, and could lie far lower, even below the crystal.", "The remaining notes are on the crystal's structure and ground state.", "In our tests on UO₂, CeO₂ and CeF₃, the gap in r²SCAN+U was about 1 to 3 eV too narrow (against the measured gaps in Chen and Kaltsoyannis, J. Phys. Chem. C 126, 11426, 2022; Lukens et al., Chemical Science, 2023; and Itoh et al., Journal of Luminescence, 2009).", "r²SCAN+U can choose the wrong magnetic order, or give one to a crystal that really has none."], "caution": "Some of these results are doubtful; see the notes after them.", "structure": {"cell": {"a": 6.858, "c": 6.698}, "sites": [["Ce", "3a", 0.0006, 0.412, 0], ["Si", "3a", 0.0018, 0.4168, 0.4989], ["B", "3a", -0.0141, 0.8852, 0.0264], ["O", "3a", -0.0057, 0.0535, 0.8912], ["O", "3a", 0.14, 0.3315, 0.3524], ["O", "3a", 0.1484, 0.6035, 0.6631], ["O", "3a", 0.3486, 0.1538, 0.3084], ["O", "3a", 0.5275, 0.3913, 0.6718]], "relaxed_in": "r²SCAN+U (U = 1 eV on Ce)", "starting_structure": "a measured one from the Crystallography Open Database"}, "values": {"spontaneous_polarisation_μC_per_cm2": 4.4, "switching_barrier_upper_bound_meV_per_atom": 2.7, "polar_well_depth_upper_bound_meV_per_atom": null, "ideal_switching_field_upper_bound_MV_per_cm": null, "its_components_along_the_axes_μC_per_cm2": {"c": -4.4}, "quanta_between_branches_μC_per_cm2": {"c": 39.3}, "shifts_along_the_polarisation_Å": {"Ce": 0.07, "Si": 0.08, "B": -0.1, "O1": -0.32, "O2": 0.14, "O3": 0.09, "O4": 0.05, "O5": 0.05}, "reference_band_gap_eV": 1.97, "reference_energy_above_the_crystal_meV_per_atom": null, "reference_structure": {"space_group": "P3_121", "cell": {"a": 6.793, "c": 6.781}, "sites": [["Ce", "3a", 0.3981, 0, "1/3"], ["Si", "3b", 0.4188, 0, "5/6"], ["B", "3a", 0.891, 0, "1/3"], ["O", "3b", 0.9599, 0, "5/6"], ["O", "6c", 0.1374, 0.6067, 0.3321], ["O", "6c", 0.1538, 0.3456, 0.0289]]}}, "ground_state": {"method": "r²SCAN+U", "program": "dft", "energy_above_hull_meV_per_atom": 0, "magnetic_order": "ferromagnetic", "kind_of_order_is_decided_in_this_method": false}, "notes_on_the_results": {"notes": ["Relaxed with its symmetry held, the reference came out 2.7 meV per atom above the crystal. It is given with its own axes, origin and order of sites.", "The shifts of the crystal's sites run from the reference to the crystal, and are measured from the mean of the O atoms. The largest shift in any direction is 0.49 Å, of O.", "The ideal field, which is too unsure to be given as a value, came out as 18.7 MV/cm, from the path's steepest slope of the energy against the polarisation, with the whole crystal turning over at once. Real crystals switch at far lower fields, by moving the walls between domains, if they don't break down first.", "The path has a gap at every point that was calculated.", "With a U this crystal's electrons have several states, which weren't searched again in the reference. That could therefore lie lower, so its energy, the well's depth and the field aren't given as values. Where a reference slides back into the crystal, it is relaxed again from a symmetric filling of the orbitals, which can leave it tens of meV per atom too high.", "The remaining notes are on the crystal's structure and ground state.", "The magnetic order is undecided, since the lowest states are too close to rank with confidence."]}, "run_times": {"this_property": ["r²SCAN+U relaxation, 3 runs (24 atoms, spin-polarised): from 1.9 min (4×4×4 k-mesh, 6 steps) to 5.5 min (48 k-points, 9 steps) on 16 vCPUs, summing to 10 min.", "r²SCAN+U single point with band energies, 2 runs (24 atoms, 150 k-points, spin-polarised): 1.9 min (bands at 49 k-points) and 2.1 min (bands at 12 k-points) on 16 vCPUs (Intel Xeon).", "r²SCAN+U single point with Berry-phase polarisation (24 atoms, 80 k-points, spin-polarised): 3.8 min on 4 vCPUs (Intel Xeon).", "r²SCAN+U single point with Berry-phase polarisation, 5 runs (24 atoms, 80 k-points, spin-polarised): 41 s to 2.3 min each on 16 vCPUs, summing to 5.8 min.", "Together these used 5.6 vCPU-hours."]}}